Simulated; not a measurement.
{"formula": "Fe2Al5", "space_group": "P6_3/mmc", "property": "plasma frequency and Fermi velocity", "method": {"name": "r²SCAN", "program": "The DFT code and BoltzTraP2 26.3.1", "known_error": "In our tests on 28 metals, its plasma frequencies missed the measured ones by 13% in the median and were mostly too high, most of all in the magnets Fe and FeSn, at 1.7 and 2.6 times the measured."}, "notes": ["BoltzTraP2 interpolated the bands from 133 irreducible k-points. The sums over the Fermi surface are at 300 K, without spin–orbit coupling. The plasma frequency is Drude's, unscreened. All electrons are taken to have one mean free path λ, which isn't calculated. Correlations that make electrons heavier are left out.", "These are the figures of the magnetic order that is given, and can change much with that order.", "The remaining notes are on the crystal's structure and ground state.", "r²SCAN puts the magnetic metals Cr, Fe and Co too low in energy beside many of their compounds, so one that has been made can seem unstable, most of all where that element is among its competing phases.", "r²SCAN can give a metal moments that are too large, or that the real one lacks, and can choose the wrong order."], "caution": "Some of these results are doubtful; see the notes after them.", "structure": {"cell": {"a": 7.599, "c": 7.802}, "sites": [["Fe", "2c", "1/3", "2/3", 0.25], ["Fe", "6h", 0.8792, 0.7584, 0.25], ["Al", "2a", 0, 0, 0], ["Al", "6h", 0.5319, 0.0638, 0.25], ["Al", "12k", 0.1981, 0.3962, 0.0514]], "relaxed_in": "r²SCAN", "starting_structure": "a guess, made by putting other elements into another crystal's structure, and relaxing or resizing it with learned potentials"}, "values": {"plasma_frequency_eV": 0.45, "rms_fermi_velocity_1e5_m_per_s": 1.41, "resistivity_times_mean_free_path_1e-16_ohm_m2": 377, "lowest_plasma_frequency_eV": 0.44, "highest_plasma_frequency_eV": 0.46, "resistivity_times_mean_free_path_along_best_axis_1e-16_ohm_m2": 377, "resistivity_times_mean_free_path_along_worst_axis_1e-16_ohm_m2": 377}, "ground_state": {"method": "r²SCAN", "program": "dft", "energy_above_hull_meV_per_atom": 14, "magnetic_order": "antiferromagnetic"}, "notes_on_the_results": {"notes": ["The plasma frequency is 0.44 eV in the ab plane and 0.46 along c, with a root mean square of 0.45. On their own k-mesh, these sums have 0.054 states per eV and atom at the Fermi level.", "In this method it has few carriers, whose number rests on a slight overlap of the bands, so these figures are only rough."]}, "run_times": {"this_property": ["r²SCAN single point with band energies, 5 runs (28 atoms, 7×7×7 k-mesh, spin-polarised): from 57 s (bands at 28 k-points) to 2.5 min (bands at 320 k-points) on 16 vCPUs (AMD EPYC), summing to 8.3 min.", "BoltzTraP2, band interpolation and Boltzmann transport, 3 runs (28 atoms, 20 bands): from 5 s (28 irreducible k-points) to 6 s (133 irreducible k-points) on 4 vCPUs (AMD EPYC), summing to 16 s.", "Together these used 2.2 vCPU-hours."]}}